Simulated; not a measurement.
{"series": "Ions by the loss of Cp from MoCp(CO)X, in the gas", "what_changes": "the ligand X", "about": "These values are gathered from the members' own records, and the series may have further members that aren't given here. A pair of members is compared in the methods that have both. The methods disagree on it if two put it in opposite orders, each by more than any stated margin, and it's otherwise too close to tell if one is within that margin. Signs are counted likewise. A percentage is null where the mean size is within the margin. Agreement between methods doesn't show that they're right.", "quantities": [{"quantity": "the threshold at 0 K of dissociative attachment, with the electron on what is lost, in eV", "methods_and_checks": ["A threshold is the least energy that an electron has to bring for the parts at rest, with no barrier or resonance calculated, and a negative one means that the step gives out energy. Single points in PySCF, in a triple-zeta basis with diffuse functions (quadruple zeta for CCSD(T)), on ωB97X-D3(BJ) structures, with a shared spin–orbit shift and, unless the value is vertical, zero-point energy. A member may never have been made. Each ion has the lowest form that any start reached. Other isomers weren't searched for, and may lie lower. Thresholds of attachment aren't checked against measurements."], "members": [{"member": "e⁻ + MoCp(allyl)(CO) → Mo(allyl)(CO) + Cp⁻ (X = allyl, allyl)", "note": "The triplet of MoCp(allyl)(CO) lies too close to its singlet to be sure of its spin. The quartet of Mo(allyl)(CO) lies too close to its doublet to be sure of its spin. Its own record has more doubts.", "ωB97M-V": 2.84, "PBE0-D3(BJ)": 2.69, "r²SCAN-D4": 2.61, "B2GP-PLYP-D3(BJ)": 2.99}, {"member": "e⁻ + MoCpH(CO) → MoH(CO) + Cp⁻ (X = H)", "note": "CCSD(T) is unsure, since its triples move it by 0.76 eV for this value.", "ωB97M-V": 2.18, "PBE0-D3(BJ)": 2.16, "r²SCAN-D4": 2.13, "B2GP-PLYP-D3(BJ)": 2.61, "CCSD(T)": 2.44}, {"member": "e⁻ + MoCpMe(CO) → MoMe(CO) + Cp⁻ (X = Me)", "note": "The methods disagree on the spin of MoCpMe(CO): the singlet is lower in B2GP-PLYP-D3(BJ), by up to 0.05 eV. The relaxed MoCpMe(CO) is taken as the triplet in every method.", "ωB97M-V": 2.11, "PBE0-D3(BJ)": 2.1, "r²SCAN-D4": 2.12, "B2GP-PLYP-D3(BJ)": 2.39, "CCSD(T)": 2.26}, {"member": "e⁻ + MoCpCl(CO) → MoCl(CO) + Cp⁻ (X = Cl)", "ωB97M-V": 1.98, "PBE0-D3(BJ)": 1.99, "r²SCAN-D4": 1.99, "B2GP-PLYP-D3(BJ)": 2.27, "CCSD(T)": 2.15}], "agreement": {"margin": 0.05, "all methods": {"on_each_member's_sign": {"agree": 4, "disagree": 0}, "on_each_pair's_order": {"agree": 5, "disagree": 0, "too_close_to_tell": 1}}, "PBE0-D3(BJ) against ωB97M-V": {"on_each_member's_sign": {"agree": 4, "disagree": 0}, "on_each_pair's_order": {"agree": 6, "disagree": 0}, "mean_difference": -0.0425, "mean_absolute_difference_as_percent_of_the_mean_size": 2.1, "mean_absolute_difference_in_changes_between_members_as_percent_of_their_mean_size": 18.5}, "r²SCAN-D4 against ωB97M-V": {"on_each_member's_sign": {"agree": 4, "disagree": 0}, "on_each_pair's_order": {"agree": 5, "disagree": 0, "too_close_to_tell": 1}, "mean_difference": -0.065, "mean_absolute_difference_as_percent_of_the_mean_size": 3.3, "mean_absolute_difference_in_changes_between_members_as_percent_of_their_mean_size": 29.4}, "B2GP-PLYP-D3(BJ) against ωB97M-V": {"on_each_member's_sign": {"agree": 4, "disagree": 0}, "on_each_pair's_order": {"agree": 6, "disagree": 0}, "mean_difference": 0.288, "mean_absolute_difference_as_percent_of_the_mean_size": 12.6, "mean_absolute_difference_in_changes_between_members_as_percent_of_their_mean_size": 32.1}, "CCSD(T) against ωB97M-V": {"on_each_member's_sign": {"agree": 3, "disagree": 0}, "on_each_pair's_order": {"agree": 3, "disagree": 0}, "mean_difference": 0.193, "mean_absolute_difference_as_percent_of_the_mean_size": 9.3, "mean_absolute_difference_in_changes_between_members_as_percent_of_their_mean_size": 55.0}}}, {"quantity": "the threshold at 0 K of dissociative ionisation, in eV", "methods_and_checks": ["A threshold is the least energy that an electron has to bring for the parts at rest, with no barrier or resonance calculated, and a negative one means that the step gives out energy. Single points in PySCF, in a triple-zeta basis with diffuse functions (quadruple zeta for CCSD(T)), on ωB97X-D3(BJ) structures, with a shared spin–orbit shift and, unless the value is vertical, zero-point energy. A member may never have been made. Each ion has the lowest form that any start reached. Other isomers weren't searched for, and may lie lower. The check that follows covers only the members that are marked as within it. On 16 measured thresholds of dissociative ionisation (of halomethanes, three hydrides and three carbonyls), ωB97M-V is off by a mean of 0.25 eV (2.1%), which passes the limit of 3% that was set beforehand, as do its trends."], "members": [{"member": "e⁻ + MoCp(allyl)(CO) → Mo(allyl)(CO)⁺ + Cp + 2 e⁻ (X = allyl, allyl)", "note": "The methods disagree on the spin of Mo(allyl)(CO)⁺: the triplet is lower in r²SCAN-D4 and B2GP-PLYP-D3(BJ), by up to 0.05 eV. The relaxed Mo(allyl)(CO)⁺ is taken as the quintet in every method. The triplet of MoCp(allyl)(CO) lies too close to its singlet to be sure of its spin.", "ωB97M-V": 10.9, "PBE0-D3(BJ)": 10.93, "r²SCAN-D4": 10.96, "B2GP-PLYP-D3(BJ)": 11.5}, {"member": "e⁻ + MoCpH(CO) → MoH(CO)⁺ + Cp + 2 e⁻ (X = H)", "note": "ωB97M-V is 0.36 eV from CCSD(T) for this value, so the main value is unsure. CCSD(T) is unsure, since its triples move it by 0.93 eV for this value.", "ωB97M-V": 10.95, "PBE0-D3(BJ)": 11.0, "r²SCAN-D4": 11.02, "B2GP-PLYP-D3(BJ)": 11.45, "CCSD(T)": 11.31}, {"member": "e⁻ + MoCpMe(CO) → MoMe(CO)⁺ + Cp + 2 e⁻ (X = Me)", "note": "The methods disagree on the spin of MoCpMe(CO): the singlet is lower in B2GP-PLYP-D3(BJ), by up to 0.05 eV. The relaxed MoCpMe(CO) is taken as the triplet in every method. CCSD(T) is unsure, since its triples move it by 0.71 eV for this value.", "ωB97M-V": 10.68, "PBE0-D3(BJ)": 10.72, "r²SCAN-D4": 10.76, "B2GP-PLYP-D3(BJ)": 11.03, "CCSD(T)": 10.98}, {"member": "e⁻ + MoCpCl(CO) → MoCl(CO)⁺ + Cp + 2 e⁻ (X = Cl)", "note": "CCSD(T) is unsure, since its triples move it by 0.69 eV for this value.", "ωB97M-V": 11.69, "PBE0-D3(BJ)": 11.8, "r²SCAN-D4": 11.84, "B2GP-PLYP-D3(BJ)": 12.08, "CCSD(T)": 12.02}], "agreement": {"margin": 0.05, "all methods": {"on_each_member's_sign": {"agree": 4, "disagree": 0}, "on_each_pair's_order": {"agree": 5, "disagree": 0, "too_close_to_tell": 1}}, "PBE0-D3(BJ) against ωB97M-V": {"on_each_member's_sign": {"agree": 4, "disagree": 0}, "on_each_pair's_order": {"agree": 5, "disagree": 0, "too_close_to_tell": 1}, "mean_difference": 0.0575, "mean_absolute_difference_as_percent_of_the_mean_size": 0.5, "mean_absolute_difference_in_changes_between_members_as_percent_of_their_mean_size": 8.1}, "r²SCAN-D4 against ωB97M-V": {"on_each_member's_sign": {"agree": 4, "disagree": 0}, "on_each_pair's_order": {"agree": 5, "disagree": 0, "too_close_to_tell": 1}, "mean_difference": 0.09, "mean_absolute_difference_as_percent_of_the_mean_size": 0.8, "mean_absolute_difference_in_changes_between_members_as_percent_of_their_mean_size": 9.1}, "B2GP-PLYP-D3(BJ) against ωB97M-V": {"on_each_member's_sign": {"agree": 4, "disagree": 0}, "on_each_pair's_order": {"agree": 5, "disagree": 0, "too_close_to_tell": 1}, "mean_difference": 0.46, "mean_absolute_difference_as_percent_of_the_mean_size": 4.2, "mean_absolute_difference_in_changes_between_members_as_percent_of_their_mean_size": 27.9}, "CCSD(T) against ωB97M-V": {"on_each_member's_sign": {"agree": 3, "disagree": 0}, "on_each_pair's_order": {"agree": 3, "disagree": 0}, "mean_difference": 0.33, "mean_absolute_difference_as_percent_of_the_mean_size": 3.0, "mean_absolute_difference_in_changes_between_members_as_percent_of_their_mean_size": 5.9}}}, {"quantity": "the threshold at 0 K of dissociative attachment, with the electron on what remains, in eV", "methods_and_checks": ["A threshold is the least energy that an electron has to bring for the parts at rest, with no barrier or resonance calculated, and a negative one means that the step gives out energy. Single points in PySCF, in a triple-zeta basis with diffuse functions (quadruple zeta for CCSD(T)), on ωB97X-D3(BJ) structures, with a shared spin–orbit shift and, unless the value is vertical, zero-point energy. A member may never have been made. Each ion has the lowest form that any start reached. Other isomers weren't searched for, and may lie lower. Thresholds of attachment aren't checked against measurements."], "members": [{"member": "e⁻ + MoCp(allyl)(CO) → Mo(allyl)(CO)⁻ + Cp (X = allyl, allyl)", "note": "The methods disagree on the spin of Mo(allyl)(CO)⁻: the quintet is lower in ωB97M-V, by up to 0.03 eV. The relaxed Mo(allyl)(CO)⁻ is taken as the triplet in every method. The triplet of MoCp(allyl)(CO) lies too close to its singlet to be sure of its spin. Its own record has more doubts.", "ωB97M-V": 3.81, "PBE0-D3(BJ)": 3.49, "r²SCAN-D4": 3.29, "B2GP-PLYP-D3(BJ)": 3.92}, {"member": "e⁻ + MoCpH(CO) → MoH(CO)⁻ + Cp (X = H)", "note": "The methods disagree on the spin of MoH(CO)⁻: the singlet is lower in B2GP-PLYP-D3(BJ), by up to 0.09 eV. The relaxed MoH(CO)⁻ is taken as the quintet in every method. CCSD(T) is unsure, since its triples move it by 0.63 eV for this value. Its own record has more doubts.", "ωB97M-V": 3.05, "PBE0-D3(BJ)": 2.82, "r²SCAN-D4": 2.68, "B2GP-PLYP-D3(BJ)": 3.55, "CCSD(T)": 3.18}, {"member": "e⁻ + MoCpMe(CO) → MoMe(CO)⁻ + Cp (X = Me)", "note": "The methods disagree on the spin of MoCpMe(CO): the singlet is lower in B2GP-PLYP-D3(BJ), by up to 0.05 eV. The relaxed MoCpMe(CO) is taken as the triplet in every method. The methods disagree on the spin of MoMe(CO)⁻: the triplet is lower in r²SCAN-D4 and B2GP-PLYP-D3(BJ), by up to 0.07 eV. The relaxed MoMe(CO)⁻ is taken as the quintet in every method. Its own record has more doubts.", "ωB97M-V": 3.09, "PBE0-D3(BJ)": 2.89, "r²SCAN-D4": 2.84, "B2GP-PLYP-D3(BJ)": 3.42, "CCSD(T)": 3.09}, {"member": "e⁻ + MoCpCl(CO) → MoCl(CO)⁻ + Cp (X = Cl)", "ωB97M-V": 2.47, "PBE0-D3(BJ)": 2.28, "r²SCAN-D4": 2.2, "B2GP-PLYP-D3(BJ)": 2.8, "CCSD(T)": 2.5}], "agreement": {"margin": 0.05, "all methods": {"on_each_member's_sign": {"agree": 4, "disagree": 0}, "on_each_pair's_order": {"agree": 5, "disagree": 1}}, "PBE0-D3(BJ) against ωB97M-V": {"on_each_member's_sign": {"agree": 4, "disagree": 0}, "on_each_pair's_order": {"agree": 5, "disagree": 0, "too_close_to_tell": 1}, "mean_difference": -0.235, "mean_absolute_difference_as_percent_of_the_mean_size": 7.6, "mean_absolute_difference_in_changes_between_members_as_percent_of_their_mean_size": 10.3}, "r²SCAN-D4 against ωB97M-V": {"on_each_member's_sign": {"agree": 4, "disagree": 0}, "on_each_pair's_order": {"agree": 5, "disagree": 0, "too_close_to_tell": 1}, "mean_difference": -0.352, "mean_absolute_difference_as_percent_of_the_mean_size": 11.4, "mean_absolute_difference_in_changes_between_members_as_percent_of_their_mean_size": 22.4}, "B2GP-PLYP-D3(BJ) against ωB97M-V": {"on_each_member's_sign": {"agree": 4, "disagree": 0}, "on_each_pair's_order": {"agree": 5, "disagree": 0, "too_close_to_tell": 1}, "mean_difference": 0.317, "mean_absolute_difference_as_percent_of_the_mean_size": 10.2, "mean_absolute_difference_in_changes_between_members_as_percent_of_their_mean_size": 28.8}, "CCSD(T) against ωB97M-V": {"on_each_member's_sign": {"agree": 3, "disagree": 0}, "on_each_pair's_order": {"agree": 2, "disagree": 0, "too_close_to_tell": 1}, "mean_difference": 0.0533, "mean_absolute_difference_as_percent_of_the_mean_size": 1.9, "mean_absolute_difference_in_changes_between_members_as_percent_of_their_mean_size": 21.0}}}]}